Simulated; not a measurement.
{"formula": "LaAgTe2", "space_group": "P2_1/c", "property": "dielectric response", "method": {"name": "r²SCAN perturbation theory for the field, and r²SCAN+rVV10 finite displacements for the vibrations, at 0 K", "program": "dft", "known_error": "In our tests against measurements, in r²SCAN, electronic permittivities over 5, in transition metals' compounds, were typically 16% too high (12 crystals), and static ones under 20 in those compounds were 13% off (10, mostly measured at room temperature)."}, "notes": ["In our tests on crystals that have gaps under 1.5 eV and no Pb or Bi, the electronic permittivity was up to 40% off.", "The indices and the reflectance, at normal incidence, hold well below the gap and above the vibrations, and the polarisability is by Clausius and Mossotti's relation. A single permittivity is a mean over directions, and the single index and the reflectance follow from the mean electronic permittivity. The principal indices are listed lowest first, and the birefringence is their spread.", "Tensors have x along a and y in the plane of a and b, and a Born tensor is that of the atom at its site's listed position, with a row for each direction of the field. An element's sites are numbered in the structure's order.", "The listed frequencies are harmonic, at Γ and transverse, with each degenerate set given once. Stability away from Γ wasn't calculated.", "The values leave out spin–orbit coupling.", "The remaining notes are on the crystal's structure and ground state.", "r²SCAN+rVV10 puts Cu's and Ag's filled d levels too high, so such a compound's gap is typically 0.6 to 1.1 eV too narrow, and can close.", "With spin–orbit coupling a gap in r²SCAN+rVV10 is usually too narrow, so it needn't be nearer the real one than the gap without."], "caution": "Some of these results are doubtful; see the notes after them.", "values": {"static_permittivity": 19.3, "electronic_permittivity": 10.7, "ionic_permittivity": 8.57, "refractive_index": 3.27, "principal_refractive_indices": [3.171, 3.277, 3.355], "birefringence": 0.184, "reflectance_below_the_gap": 0.282, "electronic_polarisability_Å3_per_formula_unit": 21.7, "static_permittivity_tensor": [[18.0, 0, 1.2], [0, 19.8, 0], [1.2, 0, 19.9]], "electronic_permittivity_tensor": [[10.1, 0, 0.3], [0, 10.7, 0], [0.3, 0, 11.2]], "born_charges_e": [{"site": "Ag", "mean": 0.94, "tensor": [[0.79, -0.04, 0.06], [-0.04, 0.86, -0.2], [0.01, -0.13, 1.17]]}, {"site": "La", "mean": 4.34, "tensor": [[4.13, 0.05, 0.1], [0.12, 4.64, -0.03], [0.13, -0.19, 4.26]]}, {"site": "Te1", "mean": -2.64, "tensor": [[-2.43, -0.55, -0.41], [-0.63, -2.54, 0.08], [-0.1, 0.17, -2.93]]}, {"site": "Te2", "mean": -2.65, "tensor": [[-2.49, -0.17, 0.24], [-0.16, -2.96, -0.24], [-0.04, -0.34, -2.5]]}], "infrared_active_frequencies_cm-1": [40, 54, 57, 57, 60, 71, 77, 90, 91, 93, 107, 116, 121, 122, 122, 128, 129, 131, 135, 146, 147], "permittivity_that_each_adds": [0.03, 0.48, 0.01, 0.09, 0.06, 0.22, 0.71, 0.16, 0.03, 0.17, 0.88, 1.11, 0.98, 1.74, 0.82, 0.05, 0.37, 0.12, 0.37, 0.0, 0.16], "other_optical_frequencies_cm-1": [42, 50, 52, 62, 66, 70, 71, 76, 78, 81, 89, 102, 104, 108, 117, 119, 120, 128, 130, 132, 136, 141, 146, 148], "highest_polar_longitudinal_frequency_cm-1": 161}, "structure": {"cell": {"a": 7.352, "b": 8.204, "c": 7.942, "beta": 96.54}, "sites": [["Ag", "4e", 0.066, 0.1635, 0.0402], ["La", "4e", 0.3036, 0.5429, 0.2008], ["Te", "4e", 0.1125, 0.6023, 0.7891], ["Te", "4e", 0.4302, 0.225, 0.9986]], "relaxed_in": "r²SCAN+rVV10", "starting_structure": "a calculated one from the Alexandria database"}, "ground_state": {"method": "r²SCAN+rVV10", "program": "dft", "energy_above_hull_meV_per_atom": 6, "magnetic_order": "none"}, "notes_on_the_results": {"notes": ["The least direct gap is only 0.97 eV in r²SCAN+rVV10, whose gaps are usually too narrow, so the electronic permittivity and the figures that grow with it may be too large. In our tests r²SCAN's ε∞ was 7% above measurement in GaAs, but 29% in Cu₂O, whose band edge has d states.", "Of the 8.57 that the ions add to the mean permittivity, 1.74 comes from the vibration at 122 cm⁻¹ (kinetic energy 53% La and 47% Te), 1.11 from that at 116 cm⁻¹ (56% Te, 31% Ag and 13% La) and 0.98 from that at 121 cm⁻¹ (67% Te, 19% Ag and 15% La). The lowest vibration that adds 0.1 or more is at 54 cm⁻¹ (47% Ag, 40% Te and 13% La), and adds 0.48. The polar vibrations' mean frequency, weighted by what each adds and taken over inverse squares, is 98 cm⁻¹.", "The lowest optical vibration's kinetic energy is 54% Ag, 35% Te and 11% La, and the highest one's 61% Te and 35% Ag.", "The structure's symmetry forbids piezoelectricity."]}, "run_times": {"this_property": ["r²SCAN+rVV10 finite-difference Γ-point phonons with their ground state (16 atoms, 54 k-points): 8.6 min on 16 vCPUs (Intel Xeon).", "r²SCAN DFPT permittivity and Born charges with their ground state (16 atoms, 54 k-points, 160-point k-mesh for the density and further k-points of its own for the field's response): 6.2 min on 16 vCPUs (Intel Xeon).", "Together these used 4.0 vCPU-hours."]}}